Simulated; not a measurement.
{"formula": "YMn2PaO8", "space_group": "C2", "property": "magnetic ground state among collinear orders", "method": {"name": "r²SCAN+U (U = 1.7 eV on Mn)", "program": "dft", "known_error": "On oxides and halides with a U in our tests, it told rightly whether a magnet has a net moment or is an antiferromagnet in 158 of 184, missed measured ordered moments by 0.3 μB on average, and gave an order to 10 of 11 that really have none."}, "notes": ["The moments are spins alone, and a site's is that within a sphere whose radius is about 0.4 of its atom's shortest bond.", "A label such as Mn1 counts that element's sites, in the structure's order.", "The values with spin–orbit coupling rest on a further run, with no atom moved and the spins started along c. All the others leave it out.", "Few compounds of Pa have been made, so a missing competing phase is likelier than usual.", "In our tests on oxides, the gap in r²SCAN with a U missed measured ones by 0.5 eV on average, and was about as often too wide as too narrow."], "caution": "Some of these results are doubtful; see the notes after them.", "structure": {"cell": {"a": 6.54, "b": 10.699, "c": 4.849, "beta": 126.61}, "sites": [["Y", "2a", 0, 0, 0], ["Mn", "2a", 0, 0.5551, 0], ["Mn", "2b", 0, 0.7074, 0.5], ["Pa", "2b", 0, 0.2841, 0.5], ["O", "4c", 0.1425, 0.4296, 0.8984], ["O", "4c", 0.155, 0.8327, 0.413], ["O", "4c", 0.2276, 0.5967, 0.4744], ["O", "4c", 0.2318, 0.6705, 0.9787]], "relaxed_in": "r²SCAN+U (U = 1.7 eV on Mn)", "starting_structure": "a calculated one from the Alexandria database"}, "values": {"magnetic_order": "ferromagnetic", "kind_of_order_is_decided_in_this_method": true, "net_moment_μB_per_formula_unit": 6.0, "magnetisation_T": 0.51, "site_moments_μB": {"Mn1": 2.6, "Mn2": 2.61, "Pa": 0.04}, "with_spin_orbit": {"sizes_of_spin_moments_μB": {"Mn": 2.6}, "net_spin_moment_μB_per_formula_unit": 6.0}, "without_it_on_the_same_k_points": {"sizes_of_spin_moments_μB": {"Mn": 2.6}, "net_spin_moment_μB_per_formula_unit": 6.0}, "list_of_orders": [{"order": "parallel spins", "energy_meV_per_magnetic_atom": 0}, {"order": "spins opposed in none of the Mn1–Mn2 pairs at 2.92 Å and half at 4.58 Å", "energy_meV_per_magnetic_atom": 1.6}, {"order": "spins opposed in none of the Mn1–Mn2 pairs at 2.92 Å and all at 4.58 Å", "energy_meV_per_magnetic_atom": 2.6}, {"order": "spins opposed in half of the Mn1–Mn2 pairs at 2.92 Å and all at 4.58 Å", "energy_meV_per_magnetic_atom": 2.9}, {"order": "spins opposed in all of the Mn1–Mn2 pairs at 2.92 Å and none at 4.58 Å", "energy_meV_per_magnetic_atom": 6.7}]}, "ground_state": {"method": "r²SCAN+U", "program": "dft", "energy_above_hull_meV_per_atom": 92}, "notes_on_the_results": {"notes": ["By their coarse meshes of k-points, the list's energies can be several meV off.", "The crystal's relaxation moved far from the starting structure.", "The crystal's relaxation began in space group I-4 with 12 atoms in the primitive cell, and didn't keep that symmetry.", "This is the lowest state found from 12 collinear starts. The list's distances and energies, per Mn, are from rougher runs with fewer k-points, on the structure relaxed from parallel spins. With the full k-points, and relaxed only where that promised a gain, the best other state lies 1.6 meV per Mn higher. The gap depends on the magnetic order: on the k-points of the final runs in r²SCAN+U, an order with opposed spins at +1.6 meV per Mn has a gap about 0.4 eV wider than the given order's. The list leaves out further states, from +3.0 up."]}}